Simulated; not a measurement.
{"formula": "CaNiSn4", "space_group": "Cmcm", "property": "optical response and colour of a metal", "method": {"name": "r²SCAN", "program": "dft", "known_error": "In our tests on 21 metals, its reflectance near 633 nm missed the measured one by 4 percentage points in the median, but by 19 to 28 in copper, TiN and AuAl₂, and in an earlier test by 38 in VN."}, "notes": ["The spectrum is that of independent particles, without local fields or spin–orbit coupling. The free electrons' damping isn't calculated, but taken as 0.1 eV. The transitions between bands are smeared by 0.1 eV, and their lifetimes, which would smooth peaks and dips, are left out.", "A reflectance is a flat surface's at normal incidence, and the colour is that of its mirror reflection in daylight. They and ε are means over polarisations. The film is free-standing and has that mean ε, and the sunlight is AM1.5G. The sphere is far smaller than the wavelength, and a value for a range is a mean over photon energy.", "The lowest plasmon is taken as the first energy at which ε₁ rises through zero with an ε₂ under 2, or under 5 if that zero is sharp. The strongest peak of energy loss can lie far higher. Over 8 eV ε₁ often grazes zero, so the plasmon can be many eV wide, and another zero could have counted. Its energy hasn't been tested against measurement.", "The remaining notes are on the crystal's structure and ground state.", "r²SCAN puts grey tin, the reference for Sn, about 0.1 eV per atom too far below white tin, the metal (against the real difference in Mehl et al., arXiv:2010.07168). So a metal's formation energy can be about 0.1 eV too high for each Sn atom, as our fit to measured intermetallics also finds, with a wide scatter. That changes its energy above the hull only where elemental Sn is a competing phase."], "caution": "The crystal's structure or ground state is in some doubt; see the notes after the results.", "values": {"unscreened_plasma_energy_of_free_electrons_eV": 4.72, "least_unscreened_plasma_energy_over_polarisations_eV": 2.73, "polarisation_of_plasmon_and_onset": "along a", "lowest_plasmon_eV": 13.68, "interband_onset_eV": null, "reflectance_percent": {"450 nm": 63, "550 nm": 64, "633 nm": 66, "650 nm": 66}, "permittivity_at_633_nm": {"ε1": -7.3, "ε2": 26}, "interband_ε2": {"0.5 eV": 72, "0.75 eV": 50, "1 eV": 42, "1.25 eV": 36, "1.5 eV": 28, "2 eV": 24, "3 eV": 15, "5 eV": 6.1}, "plasmonic_quality_−ε1/ε2_at_633_nm": 0.29, "colour_CIELAB": {"L*": 84, "a*": 0, "b*": 1, "C*": 1}, "sunlight_absorbed_by_an_opaque_piece_percent": 33, "daylight_through_a_10_nm_film_percent": 18, "width_of_hyperbolic_range_eV": 0.0, "absorption_of_a_small_sphere_in_water_um2_per_um3": {"400 to 700 nm": 13, "700 to 1350 nm": 3.8}, "mean_interband_ε2_from_800_to_2500_nm": 43}, "structure": {"cell": {"a": 4.224, "b": 21.64, "c": 6.29}, "sites": [["Ca", "4c", 0, 0.3999, 0.25], ["Ni", "4c", 0, 0.6952, 0.25], ["Sn", "4a", 0, 0, 0], ["Sn", "4c", 0, 0.5765, 0.25], ["Sn", "8f", 0, 0.1983, -0.0026]], "relaxed_in": "r²SCAN", "starting_structure": "a calculated one from the Alexandria database"}, "ground_state": {"method": "r²SCAN", "program": "dft", "energy_above_hull_meV_per_atom": 62, "magnetic_order": "none"}, "notes_on_the_results": {"notes": ["The free electrons' plasma energy is 4.72 eV (5.7 along a, 2.7 along b and 5.1 along c). The plasmon is given for light polarised along a, where the crystal conducts best. With the transitions between bands, the lowest plasmon lies at 13.68 eV, where that polarisation's ε₁ rises through zero and ε₂, with the free electrons' part, is 0.34.", "For light polarised along a, the ε₂ of the transitions between bands is already over 1 at 0.3 eV, the lowest energy that is looked at, so no onset is given. A clear window, in which it stays under 1 just above the plasmon, is looked for only where the plasmon lies under 5 eV.", "At 633 nm, by axis, ε is −9.0 + 23i along a, 4.2 + 33i along b and −17 + 21i along c. Depending on the polarisation, it reflects 64% along a, 60% along b and 73% along c, a contrast of 13 points.", "The absorption of a small sphere of it in water has no strong, clear peak between 0.5 and 5 eV, but rises to 85 μm² per μm³ by 5 eV. The sphere's plasmon needs ε₁ near −3.5 and a small ε₂.", "From 0.56 eV to 2.23 eV, ε₁ is negative for one polarisation and positive for another. But to count as hyperbolic it has to be larger in size than ε₂ in both, and no such range is 0.05 eV wide. Within that stretch it comes nearest at 1.72 eV, where ε is −7.4 + 25i along a, 12 + 29i along b and −20 + 25i along c.", "The remaining notes are on the crystal's structure and ground state.", "The crystal's relaxation moved far from the starting structure."]}, "run_times": {"this_property": ["r²SCAN single point with independent-particle optics (12 atoms, 200 k-points, 188 bands, k·p interpolation between the k-points): 7.1 min on 4 vCPUs (Intel Xeon)."]}}